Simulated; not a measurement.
{"formula": "ZrCo2Pt", "space_group": "P4/mmm", "property": "magnetic ground state among collinear orders", "method": {"name": "r²SCAN", "program": "dft", "known_error": "On metals of V to Ni other than oxides and halides in our tests, it told rightly whether a magnet has a net moment or is an antiferromagnet in 82 of 96, made strong magnets' net moments 14% too large on average, and gave moments to 13 of 22 that have no magnetic order. Its competing phases and elements may have used any of our builds. Put on one zero, their energies agreed within 0.13 meV per atom in nine of ten, but about one magnetic run in fifty ended in another state."}, "notes": ["The moments are spins alone, and a site's is that within a sphere whose radius is about 0.4 of its atom's shortest bond.", "The values with spin–orbit coupling rest on a further run, with no atom moved and the spins started along c. All the others leave it out.", "Moments that are too large can reverse the polarisation's sign, as they do in iron.", "r²SCAN puts the magnetic metals Cr, Fe and Co too low in energy beside many of their compounds, so one that has been made can seem unstable, most of all where that element is among its competing phases.", "In our tests r²SCAN made most magnetic metals' net moments too large, a few by over half. A weak moment can be several times too large, and even a large one may not be real."], "caution": "Some of these results are doubtful; see the notes after them.", "values": {"magnetic_order": "ferromagnetic", "kind_of_order_is_decided_in_this_method": true, "net_moment_μB_per_formula_unit": 1.8, "magnetisation_T": 0.37, "site_moments_μB": {"Zr": -0.31, "Co": 1.32, "Pt": -0.04}, "spin_polarisation_at_fermi_level_percent": -88, "with_spin_orbit": {"sizes_of_spin_moments_μB": {"Zr": 0.3, "Co": 1.32}, "net_spin_moment_μB_per_formula_unit": 1.82}, "without_it_on_the_same_k_points": {"sizes_of_spin_moments_μB": {"Zr": 0.31, "Co": 1.32}, "net_spin_moment_μB_per_formula_unit": 1.81}, "list_of_orders": [{"order": "parallel spins", "energy_meV_per_magnetic_atom": 0}, {"order": "spins opposed in none of the Co–Co pairs at 2.72 Å and 1/6 at 3.85 Å", "energy_meV_per_magnetic_atom": 15.4}, {"order": "spins opposed in none of the Co–Co pairs at 2.72 Å and 1/3 at 3.85 Å", "energy_meV_per_magnetic_atom": 30}, {"order": "spins opposed in half of the Co–Co pairs at 2.72 Å and 2/3 at 3.85 Å", "energy_meV_per_magnetic_atom": 61}, {"order": "spins opposed in all of the Co–Co pairs at 2.72 Å and 1/3 at 3.85 Å", "energy_meV_per_magnetic_atom": 132}]}, "structure": {"cell": {"a": 3.844, "c": 3.86}, "sites": [["Zr", "1a", 0, 0, 0], ["Co", "2e", 0, 0.5, 0.5], ["Pt", "1c", 0.5, 0.5, 0]], "relaxed_in": "r²SCAN", "starting_structure": "a calculated one from the Alexandria database"}, "ground_state": {"method": "r²SCAN", "program": "dft", "energy_above_hull_meV_per_atom": 151}, "notes_on_the_results": {"notes": ["By their coarse meshes of k-points, the list's energies can be several meV off.", "The polarisation is averaged over about 0.1 eV, and is negative since it favours the minority spin.", "The opposed moments on Zr are too small to count in the order's name, and over 0.5 μB they would make it ferrimagnetic.", "This is the lowest state found from 12 collinear starts. The list's distances and energies, per Co, are from rougher runs with fewer k-points, on the structure relaxed from parallel spins. With the two compared states relaxed and with the full k-points, the best other state of short period (spins opposed in none of the pairs at 2.72 Å and 1/3 at 3.85 Å) lies 28 meV per Co higher. An order that turns over less often, as with two layers up and two down, or unevenly, as with one spin in four, lies closer to parallel spins, at +14.8 meV per Co with the full k-points, but isn't counted as the best other state. The list leaves out further states, from +82 up."]}}